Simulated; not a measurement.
{"material": "amorphous Al₀.₉Ba₀.₁O₁.₀₅N₀.₂₆ on 4H-SiC", "family": "amorphous insulators on GaN and silicon carbide", "design": {"channel": "4H-SiC", "host": "Al", "guest": "Ba", "share": 0.1, "nitrogen": 0.2}, "what": "one periodic stack of amorphous Al₀.₉Ba₀.₁O₁.₀₅N₀.₂₆ and 4H-SiC(0001), with two interfaces", "formula": "Al45Ba5C120H24N15O62Si120", "method": "Quenched from the melt with the learned potential PET-MAD, and partly relaxed in r²SCAN with the channel's inner planes held. The barriers use this stack's line-up, HSE06 edges for the channel, and dielectric-dependent PBE0 edges for the vibrating glass. The channel is two mirrored halves, whose backs are capped with hydrogen and face each other across a gap.", "check_against_measurements": {"summary": "Barriers for holes were compared with 18 photoemission values from three groups, mostly of simple oxides on GaN. A change of insulator within one group's values was 0.63 eV off, against 1.03 eV for predicting no change, but among the metal oxides alone it was hardly better than predicting no change. Barriers for electrons failed the same check (1.6 eV off, no better than no change), and oxynitrides, the interface's own dipole and the other properties are unchecked.", "properties": {"barrier for holes": {"bar": "missed, with an error in a change of 0.63 eV, where 0.5 was allowed and predicting no change gives 1.03", "least_change_taken_as_resolved": "0.65 eV"}}, "failed": {"barrier for electrons": "an error in a change of 1.63 eV, against a bar of 0.50 and 1.60 for predicting no change"}}, "known_limit": "Against 12 measured cases on GaN and SiC, ten of this method's conduction edges were within about 0.8 eV, as often high as low. MgO's was about 3 eV too low, and that of an oxide of Al and Ti 1.5 eV too high. So a change in the barrier for electrons between insulators was no better than predicting none.", "caveats": ["By our own rule, a cell is partly crystallised if its cations' strongest Bragg peak is over half a perfect crystal's. Glassy ones have 0.15 to 0.4 of it, and some lie between.", "The hybrid's gaps of these glasses can miss those of real films by about 2 eV either way. Silica's is 9.9 eV against a measured 8.9 (Afanas'ev and Stesmans, 2000), and MgO's barriers on GaN are 2.3 eV for holes and 0.1 for electrons, against a measured 1.2 and 2.8 (Supardan and colleagues, 2019)."], "against_photoemission": "This very pair wasn't compared. In the check's Al₂O₃ on 4H-SiC, the insulator's conduction edge over the channel's valence edge is 0.82 eV below one group's measured value, and the barrier for holes is 0.71 eV above one group's measured value. Nitrogen moves the valence edge, and this design may miss by another amount.", "quench_ps": 13.8, "partly_crystallised": false, "strongest_bragg_peak_of_the_cations": 0.204, "barriers_ev": {"electrons": 0.463, "holes": 1.825}, "r2scan_gap_at_one_k_point_ev": 2.941, "largest_force_left_ev_angstrom": 0.082, "structure_from_learned_potential": {"lattice_angstrom": [[9.228, 5.328, 0.0], [-9.228, 5.328, 0.0], [0.0, 0.0, 47.306]], "sites_fractional": [["Si", 0.0025, 0.5052, 0.5788], ["Si", 0.1707, 0.8403, 0.5775], ["Si", 0.9953, 0.9936, 0.5807], ["Si", 0.1631, 0.3286, 0.5804], ["Si", 0.3293, 0.6683, 0.5788], ["Si", 0.3347, 0.1739, 0.5792], ["Si", 0.5, 0.506, 0.5818], ["Si", 0.6646, 0.8383, 0.5799], ["Si", 0.5025, 0.0051, 0.5809], ["Si", 0.664, 0.3341, 0.5783], ["Si", 0.8348, 0.6684, 0.5779], ["Si", 0.8339, 0.172, 0.581], ["C", 0.1672, 0.6698, 0.5651], ["C", 0.3383, 0.0077, 0.5661], ["C", 0.1623, 0.1646, 0.5663], ["C", 0.3307, 0.4994, 0.5676], ["C", 0.4975, 0.8345, 0.5663], ["C", 0.5, 0.3406, 0.5663], ["C", 0.6665, 0.6708, 0.5672], ["C", 0.8316, 0.0018, 0.5671], ["C", 0.6671, 0.1686, 0.566], ["C", 0.8337, 0.5014, 0.5653], ["C", 0.9996, 0.8332, 0.5651], ["C", 0.0015, 0.3362, 0.5667], ["Si", 0.1668, 0.6669, 0.5256], ["Si", 0.3349, 0.0019, 0.5263], ["Si", 0.1653, 0.1661, 0.5264], ["Si", 0.3327, 0.4992, 0.5267], ["Si", 0.4996, 0.8339, 0.5263], ["Si", 0.4998, 0.335, 0.5264], ["Si", 0.6663, 0.6673, 0.5265], ["Si", 0.8329, 0.0003, 0.5268], ["Si", 0.6666, 0.1666, 0.5264], ["Si", 0.8337, 0.5001, 0.5258], ["Si", 0.9998, 0.8335, 0.5257], ["Si", 0.0001, 0.3333, 0.5265], ["C", 0.1667, 0.5, 0.5129], ["C", 0.3333, 0.8333, 0.5129], ["C", 0.1667, 1.0, 0.5129], ["C", 0.3333, 0.3333, 0.5129], ["C", 0.5, 0.6667, 0.5129], ["C", 0.5, 0.1667, 0.5129], ["C", 0.6667, 0.5, 0.5129], ["C", 0.8333, 0.8333, 0.5129], ["C", 0.6667, 1.0, 0.5129], ["C", 0.8333, 0.3333, 0.5129], ["C", 0.0, 0.6667, 0.5129], ["C", 0.0, 0.1667, 0.5129], ["Si", 0.1667, 0.5, 0.4728], ["Si", 0.3333, 0.8333, 0.4728], ["Si", 0.1667, 1.0, 0.4728], ["Si", 0.3333, 0.3333, 0.4728], ["Si", 0.5, 0.6667, 0.4728], ["Si", 0.5, 0.1667, 0.4728], ["Si", 0.6667, 0.5, 0.4728], ["Si", 0.8333, 0.8333, 0.4728], ["Si", 0.6667, 1.0, 0.4728], ["Si", 0.8333, 0.3333, 0.4728], ["Si", 0.0, 0.6667, 0.4728], ["Si", 0.0, 0.1667, 0.4728], ["C", 0.1667, 0.6667, 0.4595], ["C", 0.3333, 0.0, 0.4595], ["C", 0.1667, 0.1667, 0.4595], ["C", 0.3333, 0.5, 0.4595], ["C", 0.5, 0.8333, 0.4595], ["C", 0.5, 0.3333, 0.4595], ["C", 0.6667, 0.6667, 0.4595], ["C", 0.8333, 0.0, 0.4595], ["C", 0.6667, 0.1667, 0.4595], ["C", 0.8333, 0.5, 0.4595], ["C", 0.0, 0.8333, 0.4595], ["C", 0.0, 0.3333, 0.4595], ["Si", 0.1667, 0.6667, 0.4196], ["Si", 0.3333, 0.0, 0.4196], ["Si", 0.1667, 0.1667, 0.4196], ["Si", 0.3333, 0.5, 0.4196], ["Si", 0.5, 0.8333, 0.4196], ["Si", 0.5, 0.3333, 0.4196], ["Si", 0.6667, 0.6667, 0.4196], ["Si", 0.8333, 0.0, 0.4196], ["Si", 0.6667, 0.1667, 0.4196], ["Si", 0.8333, 0.5, 0.4196], ["Si", 0.0, 0.8333, 0.4196], ["Si", 0.0, 0.3333, 0.4196], ["C", 1.0, 0.5, 0.4064], ["C", 0.1667, 0.8333, 0.4064], ["C", 0.0, 0.0, 0.4064], ["C", 0.1667, 0.3333, 0.4064], ["C", 0.3333, 0.6667, 0.4064], ["C", 0.3333, 0.1667, 0.4064], ["C", 0.5, 0.5, 0.4064], ["C", 0.6667, 0.8333, 0.4064], ["C", 0.5, 1.0, 0.4064], ["C", 0.6667, 0.3333, 0.4064], ["C", 0.8333, 0.6667, 0.4064], ["C", 0.8333, 0.1667, 0.4064], ["Si", 1.0, 0.5, 0.3664], ["Si", 0.1667, 0.8333, 0.3664], ["Si", 0.0, 0.0, 0.3664], ["Si", 0.1667, 0.3333, 0.3664], ["Si", 0.3333, 0.6667, 0.3664], ["Si", 0.3333, 0.1667, 0.3664], ["Si", 0.5, 0.5, 0.3664], ["Si", 0.6667, 0.8333, 0.3664], ["Si", 0.5, 1.0, 0.3664], ["Si", 0.6667, 0.3333, 0.3664], ["Si", 0.8333, 0.6667, 0.3664], ["Si", 0.8333, 0.1667, 0.3664], ["C", 0.1667, 0.6667, 0.3531], ["C", 0.3333, 0.0, 0.3531], ["C", 0.1667, 0.1667, 0.3531], ["C", 0.3333, 0.5, 0.3531], ["C", 0.5, 0.8333, 0.3531], ["C", 0.5, 0.3333, 0.3531], ["C", 0.6667, 0.6667, 0.3531], ["C", 0.8333, 0.0, 0.3531], ["C", 0.6667, 0.1667, 0.3531], ["C", 0.8333, 0.5, 0.3531], ["C", 0.0, 0.8333, 0.3531], ["C", 0.0, 0.3333, 0.3531], ["H", 0.1667, 0.6667, 0.3304], ["H", 0.3333, 0.0, 0.3304], ["H", 0.1667, 0.1667, 0.3304], ["H", 0.3333, 0.5, 0.3304], ["H", 0.5, 0.8333, 0.3304], ["H", 0.5, 0.3333, 0.3304], ["H", 0.6667, 0.6667, 0.3304], ["H", 0.8333, 0.0, 0.3304], ["H", 0.6667, 0.1667, 0.3304], ["H", 0.8333, 0.5, 0.3304], ["H", 0.0, 0.8333, 0.3304], ["H", 0.0, 0.3333, 0.3304], ["Si", 0.0026, 0.5021, 0.9995], ["Si", 0.1706, 0.837, 0.0022], ["Si", 0.0008, 0.0034, 0.9994], ["Si", 0.1702, 0.339, 0.999], ["Si", 0.3359, 0.6708, 0.0021], ["Si", 0.3373, 0.1729, 0.9983], ["Si", 0.5011, 0.5027, 0.0005], ["Si", 0.6685, 0.8373, 1.0], ["Si", 0.5034, 0.006, 0.0005], ["Si", 0.6691, 0.3387, 0.9993], ["Si", 0.8383, 0.669, 0.0007], ["Si", 0.834, 0.1718, 0.9969], ["C", 0.1687, 0.6695, 0.0142], ["C", 0.3357, 0.0056, 0.0129], ["C", 0.1687, 0.1703, 0.0118], ["C", 0.3363, 0.5034, 0.0138], ["C", 0.5028, 0.8378, 0.0142], ["C", 0.5013, 0.3372, 0.0133], ["C", 0.6697, 0.6692, 0.0123], ["C", 0.8349, 0.0039, 0.0122], ["C", 0.6689, 0.1716, 0.0128], ["C", 0.8364, 0.5028, 0.0136], ["C", 0.0025, 0.837, 0.0137], ["C", 0.0026, 0.3356, 0.0124], ["Si", 0.1666, 0.6667, 0.0537], ["Si", 0.334, 0.0016, 0.0532], ["Si", 0.1669, 0.1674, 0.0525], ["Si", 0.3336, 0.5, 0.0535], ["Si", 0.5008, 0.8345, 0.0536], ["Si", 0.5001, 0.3338, 0.0531], ["Si", 0.6671, 0.6668, 0.0531], ["Si", 0.8336, 0.0013, 0.0526], ["Si", 0.6676, 0.1678, 0.0527], ["Si", 0.8338, 0.5, 0.0532], ["Si", 0.0002, 0.8338, 0.0535], ["Si", 0.0, 0.3332, 0.0525], ["C", 0.1667, 0.5, 0.0664], ["C", 0.3333, 0.8333, 0.0664], ["C", 0.1667, 1.0, 0.0664], ["C", 0.3333, 0.3333, 0.0664], ["C", 0.5, 0.6667, 0.0664], ["C", 0.5, 0.1667, 0.0664], ["C", 0.6667, 0.5, 0.0664], ["C", 0.8333, 0.8333, 0.0664], ["C", 0.6667, 1.0, 0.0664], ["C", 0.8333, 0.3333, 0.0664], ["C", 0.0, 0.6667, 0.0664], ["C", 0.0, 0.1667, 0.0664], ["Si", 0.1667, 0.5, 0.1064], ["Si", 0.3333, 0.8333, 0.1064], ["Si", 0.1667, 1.0, 0.1064], ["Si", 0.3333, 0.3333, 0.1064], ["Si", 0.5, 0.6667, 0.1064], ["Si", 0.5, 0.1667, 0.1064], ["Si", 0.6667, 0.5, 0.1064], ["Si", 0.8333, 0.8333, 0.1064], ["Si", 0.6667, 1.0, 0.1064], ["Si", 0.8333, 0.3333, 0.1064], ["Si", 0.0, 0.6667, 0.1064], ["Si", 0.0, 0.1667, 0.1064], ["C", 0.1667, 0.6667, 0.1198], ["C", 0.3333, 0.0, 0.1198], ["C", 0.1667, 0.1667, 0.1198], ["C", 0.3333, 0.5, 0.1198], ["C", 0.5, 0.8333, 0.1198], ["C", 0.5, 0.3333, 0.1198], ["C", 0.6667, 0.6667, 0.1198], ["C", 0.8333, 0.0, 0.1198], ["C", 0.6667, 0.1667, 0.1198], ["C", 0.8333, 0.5, 0.1198], ["C", 0.0, 0.8333, 0.1198], ["C", 0.0, 0.3333, 0.1198], ["Si", 0.1667, 0.6667, 0.1597], ["Si", 0.3333, 0.0, 0.1597], ["Si", 0.1667, 0.1667, 0.1597], ["Si", 0.3333, 0.5, 0.1597], ["Si", 0.5, 0.8333, 0.1597], ["Si", 0.5, 0.3333, 0.1597], ["Si", 0.6667, 0.6667, 0.1597], ["Si", 0.8333, 0.0, 0.1597], ["Si", 0.6667, 0.1667, 0.1597], ["Si", 0.8333, 0.5, 0.1597], ["Si", 0.0, 0.8333, 0.1597], ["Si", 0.0, 0.3333, 0.1597], ["C", 1.0, 0.5, 0.1729], ["C", 0.1667, 0.8333, 0.1729], ["C", 0.0, 0.0, 0.1729], ["C", 0.1667, 0.3333, 0.1729], ["C", 0.3333, 0.6667, 0.1729], ["C", 0.3333, 0.1667, 0.1729], ["C", 0.5, 0.5, 0.1729], ["C", 0.6667, 0.8333, 0.1729], ["C", 0.5, 1.0, 0.1729], ["C", 0.6667, 0.3333, 0.1729], ["C", 0.8333, 0.6667, 0.1729], ["C", 0.8333, 0.1667, 0.1729], ["Si", 1.0, 0.5, 0.2129], ["Si", 0.1667, 0.8333, 0.2129], ["Si", 0.0, 0.0, 0.2129], ["Si", 0.1667, 0.3333, 0.2129], ["Si", 0.3333, 0.6667, 0.2129], ["Si", 0.3333, 0.1667, 0.2129], ["Si", 0.5, 0.5, 0.2129], ["Si", 0.6667, 0.8333, 0.2129], ["Si", 0.5, 1.0, 0.2129], ["Si", 0.6667, 0.3333, 0.2129], ["Si", 0.8333, 0.6667, 0.2129], ["Si", 0.8333, 0.1667, 0.2129], ["C", 0.1667, 0.6667, 0.2262], ["C", 0.3333, 0.0, 0.2262], ["C", 0.1667, 0.1667, 0.2262], ["C", 0.3333, 0.5, 0.2262], ["C", 0.5, 0.8333, 0.2262], ["C", 0.5, 0.3333, 0.2262], ["C", 0.6667, 0.6667, 0.2262], ["C", 0.8333, 0.0, 0.2262], ["C", 0.6667, 0.1667, 0.2262], ["C", 0.8333, 0.5, 0.2262], ["C", 0.0, 0.8333, 0.2262], ["C", 0.0, 0.3333, 0.2262], ["H", 0.1667, 0.6667, 0.2488], ["H", 0.3333, 0.0, 0.2488], ["H", 0.1667, 0.1667, 0.2488], ["H", 0.3333, 0.5, 0.2488], ["H", 0.5, 0.8333, 0.2488], ["H", 0.5, 0.3333, 0.2488], ["H", 0.6667, 0.6667, 0.2488], ["H", 0.8333, 0.0, 0.2488], ["H", 0.6667, 0.1667, 0.2488], ["H", 0.8333, 0.5, 0.2488], ["H", 0.0, 0.8333, 0.2488], ["H", 0.0, 0.3333, 0.2488], ["O", 0.9262, 0.788, 0.823], ["O", 0.7018, 0.0027, 0.6685], ["O", 0.3577, 0.1911, 0.964], ["Ba", 0.546, 0.4576, 0.6789], ["O", 0.4948, 0.8456, 0.9163], ["O", 0.8052, 0.919, 0.8553], ["Al", 0.6928, 0.4894, 0.8947], ["Ba", 0.6221, 0.1387, 0.9174], ["O", 0.5228, 0.0082, 0.6151], ["Al", 0.4117, 0.7844, 0.6866], ["Al", 0.8261, 0.3801, 0.7909], ["O", 0.3875, 0.2423, 0.7898], ["Al", 0.9595, 0.5498, 0.6755], ["O", 0.3115, 0.687, 0.7175], ["O", 0.7104, 0.6229, 0.8723], ["N", 0.0075, 0.5119, 0.616], ["Al", 0.139, 0.4046, 0.7845], ["O", 0.8118, 0.072, 0.9053], ["O", 0.5422, 0.227, 0.7212], ["O", 0.0005, 0.9847, 0.9649], ["Al", 0.8384, 0.9559, 0.6795], ["N", 0.6704, 0.3598, 0.9635], ["O", 0.6491, 0.2351, 0.8029], ["Al", 0.6114, 0.0994, 0.8297], ["N", 0.8382, 0.1796, 0.6173], ["O", 0.419, 0.503, 0.7376], ["N", 0.8533, 0.5071, 0.9103], ["O", 0.1797, 0.6894, 0.9141], ["N", 0.3358, 0.6737, 0.9651], ["Al", 0.1322, 0.5826, 0.7322], ["O", 0.1641, 0.828, 0.9662], ["Al", 0.7493, 0.8368, 0.7469], ["O", 0.0037, 0.8189, 0.9156], ["O", 0.4208, 0.05, 0.83], ["O", 0.054, 0.7004, 0.8631], ["Al", 0.8207, 0.4895, 0.6268], ["Ba", 0.5899, 0.4989, 0.7786], ["Al", 0.7155, 0.2746, 0.7338], ["O", 0.5354, 0.3686, 0.9122], ["O", 0.8382, 0.6578, 0.6134], ["O", 0.6439, 0.8419, 0.6158], ["Al", 0.0205, 0.6854, 0.8284], ["O", 0.0135, 0.2308, 0.8655], ["Al", 0.9993, 0.3414, 0.6304], ["Al", 0.1721, 0.6728, 0.9511], ["O", 0.201, 0.0555, 0.6591], ["O", 0.6479, 0.8285, 0.9655], ["N", 0.5614, 0.7831, 0.7622], ["Al", 0.1969, 0.8549, 0.7756], ["O", 0.3135, 0.8191, 0.6615], ["Al", 0.6787, 0.0241, 0.6318], ["N", 0.9991, 0.9743, 0.6163], ["Al", 0.9026, 0.6161, 0.7418], ["O", 0.0918, 0.1212, 0.816], ["Al", 0.6874, 0.0438, 0.7078], ["Al", 0.9875, 0.2854, 0.6939], ["O", 0.1836, 0.8404, 0.6112], ["Al", 0.4546, 0.1277, 0.7945], ["Al", 0.8451, 0.1234, 0.7715], ["Al", 0.4081, 0.0453, 0.7244], ["Ba", 0.7524, 0.8258, 0.9143], ["O", 0.6382, 0.6889, 0.8174], ["Al", 0.2061, 0.1629, 0.7853], ["O", 0.109, 0.4008, 0.7208], ["Al", 0.1764, 0.7036, 0.6321], ["O", 0.1192, 0.9708, 0.7792], ["Al", 0.5064, 0.345, 0.9487], ["O", 0.6678, 0.3487, 0.6123], ["Al", 0.5375, 0.948, 0.7684], ["Al", 0.2051, 0.8966, 0.671], ["Al", 0.9395, 0.8068, 0.6383], ["Al", 0.0181, 0.679, 0.898], ["Al", 0.3407, 0.5167, 0.9483], ["N", 0.0076, 0.5175, 0.9635], ["O", 0.1976, 0.7869, 0.8105], ["O", 0.9824, 0.5695, 0.7119], ["Al", 0.3628, 0.8536, 0.8313], ["O", 0.4999, 0.5363, 0.6164], ["O", 0.296, 0.2714, 0.706], ["N", 0.5485, 0.928, 0.8092], ["N", 0.7943, 0.4338, 0.7564], ["Al", 0.3965, 0.647, 0.7464], ["O", 0.3295, 0.5453, 0.9126], ["Al", 0.161, 0.1313, 0.6288], ["N", 0.3857, 0.9865, 0.764], ["O", 0.4744, 0.6838, 0.6678], ["Al", 0.344, 0.7087, 0.8969], ["N", 0.0087, 0.128, 0.6857], ["O", 0.2378, 0.9819, 0.706], ["O", 0.4865, 0.4953, 0.9639], ["O", 0.2225, 0.5637, 0.7647], ["O", 0.0197, 0.4127, 0.6662], ["O", 0.7837, 0.4706, 0.663], ["O", 0.3243, 0.6702, 0.6149], ["O", 0.4991, 0.9923, 0.966], ["Al", 0.834, 0.0845, 0.869], ["Ba", 0.0148, 0.3108, 0.9226], ["Al", 0.4985, 0.8395, 0.9527], ["O", 0.1644, 0.2718, 0.7638], ["Al", 0.2469, 0.3579, 0.7302], ["N", 0.6955, 0.1016, 0.7506], ["O", 0.9106, 0.5184, 0.814], ["O", 0.0864, 0.7078, 0.7541], ["O", 0.9428, 0.2957, 0.7874], ["O", 0.832, 0.1763, 0.9633], ["Al", 0.0183, 0.8446, 0.951], ["Al", 0.9722, 0.9405, 0.8026], ["Al", 0.8413, 0.5021, 0.9488], ["O", 0.1434, 0.3051, 0.6169], ["O", 0.194, 0.3613, 0.9644], ["O", 0.4943, 0.9535, 0.7067], ["O", 0.8088, 0.238, 0.7053], ["O", 0.8583, 0.6775, 0.965], ["N", 0.8336, 0.9531, 0.7816], ["N", 0.0465, 0.7289, 0.6581], ["Al", 0.6406, 0.8297, 0.7997], ["O", 0.3647, 0.7698, 0.8621], ["O", 0.805, 0.7083, 0.7438], ["Al", 0.7662, 0.7463, 0.8447], ["O", 0.7158, 0.1457, 0.8586], ["Al", 0.4869, 0.6822, 0.6312], ["Al", 0.1678, 0.1089, 0.6922], ["Al", 0.1114, 0.2665, 0.8363], ["O", 0.3295, 0.1936, 0.613], ["O", 0.7584, 0.9238, 0.7149], ["O", 0.2126, 0.4172, 0.8172], ["O", 0.8272, 0.8044, 0.6652]]}, "structure_after_r2scan": {"lattice_angstrom": [[9.228, 5.328, 0.0], [-9.228, 5.328, 0.0], [0.0, 0.0, 47.306]], "sites_fractional": [["Si", 0.0022, 0.5006, 0.5784], ["Si", 0.1693, 0.8354, 0.5777], ["Si", 0.9933, 0.9884, 0.5803], ["Si", 0.1623, 0.3251, 0.5801], ["Si", 0.329, 0.6648, 0.5787], ["Si", 0.3332, 0.1696, 0.5793], ["Si", 0.4984, 0.5017, 0.581], ["Si", 0.6625, 0.8332, 0.5796], ["Si", 0.5015, 0.0014, 0.5809], ["Si", 0.6621, 0.3305, 0.578], ["Si", 0.8332, 0.6645, 0.5774], ["Si", 0.8316, 0.1666, 0.5808], ["C", 0.1666, 0.6664, 0.565], ["C", 0.3364, 0.004, 0.5665], ["C", 0.1618, 0.1613, 0.5664], ["C", 0.3294, 0.4961, 0.5674], ["C", 0.4964, 0.8314, 0.5663], ["C", 0.4981, 0.336, 0.5662], ["C", 0.6654, 0.6671, 0.5669], ["C", 0.8301, 0.9979, 0.567], ["C", 0.6656, 0.1657, 0.5659], ["C", 0.8325, 0.4975, 0.5653], ["C", 0.9988, 0.8292, 0.5649], ["C", 0.0001, 0.3318, 0.5665], ["Si", 0.1667, 0.6664, 0.5256], ["Si", 0.3347, 0.0013, 0.5264], ["Si", 0.1653, 0.1655, 0.5264], ["Si", 0.3323, 0.4987, 0.5266], ["Si", 0.4993, 0.8334, 0.5263], ["Si", 0.4994, 0.334, 0.5262], ["Si", 0.6662, 0.6669, 0.5263], ["Si", 0.8325, 0.9995, 0.5267], ["Si", 0.6664, 0.1661, 0.5263], ["Si", 0.8335, 0.4994, 0.5257], ["Si", 0.9998, 0.8328, 0.5257], ["Si", 0.9999, 0.3326, 0.5263], ["C", 0.1667, 0.5, 0.5129], ["C", 0.3333, 0.8333, 0.5129], ["C", 0.1667, 1.0, 0.5129], ["C", 0.3333, 0.3333, 0.5129], ["C", 0.5, 0.6667, 0.5129], ["C", 0.5, 0.1667, 0.5129], ["C", 0.6667, 0.5, 0.5129], ["C", 0.8333, 0.8333, 0.5129], ["C", 0.6667, 1.0, 0.5129], ["C", 0.8333, 0.3333, 0.5129], ["C", 0.0, 0.6667, 0.5129], ["C", 0.0, 0.1667, 0.5129], ["Si", 0.1667, 0.5, 0.4728], ["Si", 0.3333, 0.8333, 0.4728], ["Si", 0.1667, 1.0, 0.4728], ["Si", 0.3333, 0.3333, 0.4728], ["Si", 0.5, 0.6667, 0.4728], ["Si", 0.5, 0.1667, 0.4728], ["Si", 0.6667, 0.5, 0.4728], ["Si", 0.8333, 0.8333, 0.4728], ["Si", 0.6667, 1.0, 0.4728], ["Si", 0.8333, 0.3333, 0.4728], ["Si", 0.0, 0.6667, 0.4728], ["Si", 0.0, 0.1667, 0.4728], ["C", 0.1667, 0.6667, 0.4595], ["C", 0.3333, 0.0, 0.4595], ["C", 0.1667, 0.1667, 0.4595], ["C", 0.3333, 0.5, 0.4595], ["C", 0.5, 0.8333, 0.4595], ["C", 0.5, 0.3333, 0.4595], ["C", 0.6667, 0.6667, 0.4595], ["C", 0.8333, 0.0, 0.4595], ["C", 0.6667, 0.1667, 0.4595], ["C", 0.8333, 0.5, 0.4595], ["C", 0.0, 0.8333, 0.4595], ["C", 0.0, 0.3333, 0.4595], ["Si", 0.1667, 0.6667, 0.4196], ["Si", 0.3333, 0.0, 0.4196], ["Si", 0.1667, 0.1667, 0.4196], ["Si", 0.3333, 0.5, 0.4196], ["Si", 0.5, 0.8333, 0.4196], ["Si", 0.5, 0.3333, 0.4196], ["Si", 0.6667, 0.6667, 0.4196], ["Si", 0.8333, 0.0, 0.4196], ["Si", 0.6667, 0.1667, 0.4196], ["Si", 0.8333, 0.5, 0.4196], ["Si", 0.0, 0.8333, 0.4196], ["Si", 0.0, 0.3333, 0.4196], ["C", 1.0, 0.5, 0.4064], ["C", 0.1667, 0.8333, 0.4064], ["C", 0.0, 0.0, 0.4064], ["C", 0.1667, 0.3333, 0.4064], ["C", 0.3333, 0.6667, 0.4064], ["C", 0.3333, 0.1667, 0.4064], ["C", 0.5, 0.5, 0.4064], ["C", 0.6667, 0.8333, 0.4064], ["C", 0.5, 1.0, 0.4064], ["C", 0.6667, 0.3333, 0.4064], ["C", 0.8333, 0.6667, 0.4064], ["C", 0.8333, 0.1667, 0.4064], ["Si", 1.0, 0.5, 0.3664], ["Si", 0.1667, 0.8333, 0.3664], ["Si", 0.0, 0.0, 0.3664], ["Si", 0.1667, 0.3333, 0.3664], ["Si", 0.3333, 0.6667, 0.3664], ["Si", 0.3333, 0.1667, 0.3664], ["Si", 0.5, 0.5, 0.3664], ["Si", 0.6667, 0.8333, 0.3664], ["Si", 0.5, 1.0, 0.3664], ["Si", 0.6667, 0.3333, 0.3664], ["Si", 0.8333, 0.6667, 0.3664], ["Si", 0.8333, 0.1667, 0.3664], ["C", 0.1667, 0.6667, 0.3531], ["C", 0.3333, 0.0, 0.3531], ["C", 0.1667, 0.1667, 0.3531], ["C", 0.3333, 0.5, 0.3531], ["C", 0.5, 0.8333, 0.3531], ["C", 0.5, 0.3333, 0.3531], ["C", 0.6667, 0.6667, 0.3531], ["C", 0.8333, 0.0, 0.3531], ["C", 0.6667, 0.1667, 0.3531], ["C", 0.8333, 0.5, 0.3531], ["C", 0.0, 0.8333, 0.3531], ["C", 0.0, 0.3333, 0.3531], ["H", 0.1667, 0.6667, 0.3304], ["H", 0.3333, 0.0, 0.3304], ["H", 0.1667, 0.1667, 0.3304], ["H", 0.3333, 0.5, 0.3304], ["H", 0.5, 0.8333, 0.3304], ["H", 0.5, 0.3333, 0.3304], ["H", 0.6667, 0.6667, 0.3304], ["H", 0.8333, 0.0, 0.3304], ["H", 0.6667, 0.1667, 0.3304], ["H", 0.8333, 0.5, 0.3304], ["H", 0.0, 0.8333, 0.3304], ["H", 0.0, 0.3333, 0.3304], ["Si", 0.0009, 0.4989, 0.9996], ["Si", 0.1693, 0.8344, 0.0022], ["Si", 0.9997, 0.0003, 0.9993], ["Si", 0.168, 0.335, 0.9993], ["Si", 0.3342, 0.6676, 0.0023], ["Si", 0.3356, 0.1696, 0.9986], ["Si", 0.4999, 0.4997, 0.0006], ["Si", 0.6674, 0.8347, 1.0], ["Si", 0.502, 0.0028, 0.0005], ["Si", 0.6674, 0.3353, 0.9995], ["Si", 0.8365, 0.6663, 0.0007], ["Si", 0.8329, 0.1687, 0.9969], ["C", 0.1675, 0.6672, 0.0142], ["C", 0.3346, 0.0028, 0.0129], ["C", 0.1672, 0.1673, 0.0119], ["C", 0.335, 0.5006, 0.0138], ["C", 0.5017, 0.8351, 0.0141], ["C", 0.5, 0.3346, 0.0134], ["C", 0.6683, 0.6669, 0.0122], ["C", 0.834, 0.0014, 0.0121], ["C", 0.6677, 0.1686, 0.0128], ["C", 0.8349, 0.5003, 0.0136], ["C", 0.0014, 0.8344, 0.0136], ["C", 0.0011, 0.3327, 0.0125], ["Si", 0.1664, 0.6663, 0.0537], ["Si", 0.3338, 0.0011, 0.0532], ["Si", 0.1665, 0.1668, 0.0525], ["Si", 0.3334, 0.4996, 0.0535], ["Si", 0.5006, 0.834, 0.0536], ["Si", 0.4998, 0.3333, 0.0531], ["Si", 0.6669, 0.6664, 0.053], ["Si", 0.8335, 0.0008, 0.0525], ["Si", 0.6672, 0.1672, 0.0527], ["Si", 0.8335, 0.4996, 0.0532], ["Si", 0.0, 0.8334, 0.0535], ["Si", 0.9997, 0.3326, 0.0526], ["C", 0.1667, 0.5, 0.0664], ["C", 0.3333, 0.8333, 0.0664], ["C", 0.1667, 1.0, 0.0664], ["C", 0.3333, 0.3333, 0.0664], ["C", 0.5, 0.6667, 0.0664], ["C", 0.5, 0.1667, 0.0664], ["C", 0.6667, 0.5, 0.0664], ["C", 0.8333, 0.8333, 0.0664], ["C", 0.6667, 1.0, 0.0664], ["C", 0.8333, 0.3333, 0.0664], ["C", 0.0, 0.6667, 0.0664], ["C", 0.0, 0.1667, 0.0664], ["Si", 0.1667, 0.5, 0.1064], ["Si", 0.3333, 0.8333, 0.1064], ["Si", 0.1667, 1.0, 0.1064], ["Si", 0.3333, 0.3333, 0.1064], ["Si", 0.5, 0.6667, 0.1064], ["Si", 0.5, 0.1667, 0.1064], ["Si", 0.6667, 0.5, 0.1064], ["Si", 0.8333, 0.8333, 0.1064], ["Si", 0.6667, 1.0, 0.1064], ["Si", 0.8333, 0.3333, 0.1064], ["Si", 0.0, 0.6667, 0.1064], ["Si", 0.0, 0.1667, 0.1064], ["C", 0.1667, 0.6667, 0.1198], ["C", 0.3333, 0.0, 0.1198], ["C", 0.1667, 0.1667, 0.1198], ["C", 0.3333, 0.5, 0.1198], ["C", 0.5, 0.8333, 0.1198], ["C", 0.5, 0.3333, 0.1198], ["C", 0.6667, 0.6667, 0.1198], ["C", 0.8333, 0.0, 0.1198], ["C", 0.6667, 0.1667, 0.1198], ["C", 0.8333, 0.5, 0.1198], ["C", 0.0, 0.8333, 0.1198], ["C", 0.0, 0.3333, 0.1198], ["Si", 0.1667, 0.6667, 0.1597], ["Si", 0.3333, 0.0, 0.1597], ["Si", 0.1667, 0.1667, 0.1597], ["Si", 0.3333, 0.5, 0.1597], ["Si", 0.5, 0.8333, 0.1597], ["Si", 0.5, 0.3333, 0.1597], ["Si", 0.6667, 0.6667, 0.1597], ["Si", 0.8333, 0.0, 0.1597], ["Si", 0.6667, 0.1667, 0.1597], ["Si", 0.8333, 0.5, 0.1597], ["Si", 0.0, 0.8333, 0.1597], ["Si", 0.0, 0.3333, 0.1597], ["C", 1.0, 0.5, 0.1729], ["C", 0.1667, 0.8333, 0.1729], ["C", 0.0, 0.0, 0.1729], ["C", 0.1667, 0.3333, 0.1729], ["C", 0.3333, 0.6667, 0.1729], ["C", 0.3333, 0.1667, 0.1729], ["C", 0.5, 0.5, 0.1729], ["C", 0.6667, 0.8333, 0.1729], ["C", 0.5, 1.0, 0.1729], ["C", 0.6667, 0.3333, 0.1729], ["C", 0.8333, 0.6667, 0.1729], ["C", 0.8333, 0.1667, 0.1729], ["Si", 1.0, 0.5, 0.2129], ["Si", 0.1667, 0.8333, 0.2129], ["Si", 0.0, 0.0, 0.2129], ["Si", 0.1667, 0.3333, 0.2129], ["Si", 0.3333, 0.6667, 0.2129], ["Si", 0.3333, 0.1667, 0.2129], ["Si", 0.5, 0.5, 0.2129], ["Si", 0.6667, 0.8333, 0.2129], ["Si", 0.5, 1.0, 0.2129], ["Si", 0.6667, 0.3333, 0.2129], ["Si", 0.8333, 0.6667, 0.2129], ["Si", 0.8333, 0.1667, 0.2129], ["C", 0.1667, 0.6667, 0.2262], ["C", 0.3333, 0.0, 0.2262], ["C", 0.1667, 0.1667, 0.2262], ["C", 0.3333, 0.5, 0.2262], ["C", 0.5, 0.8333, 0.2262], ["C", 0.5, 0.3333, 0.2262], ["C", 0.6667, 0.6667, 0.2262], ["C", 0.8333, 0.0, 0.2262], ["C", 0.6667, 0.1667, 0.2262], ["C", 0.8333, 0.5, 0.2262], ["C", 0.0, 0.8333, 0.2262], ["C", 0.0, 0.3333, 0.2262], ["H", 0.1667, 0.6667, 0.2488], ["H", 0.3333, 0.0, 0.2488], ["H", 0.1667, 0.1667, 0.2488], ["H", 0.3333, 0.5, 0.2488], ["H", 0.5, 0.8333, 0.2488], ["H", 0.5, 0.3333, 0.2488], ["H", 0.6667, 0.6667, 0.2488], ["H", 0.8333, 0.0, 0.2488], ["H", 0.6667, 0.1667, 0.2488], ["H", 0.8333, 0.5, 0.2488], ["H", 0.0, 0.8333, 0.2488], ["H", 0.0, 0.3333, 0.2488], ["O", 0.9123, 0.7619, 0.8224], ["O", 0.6951, 0.9896, 0.6685], ["O", 0.3542, 0.1854, 0.9643], ["Ba", 0.5032, 0.3265, 0.6614], ["O", 0.4897, 0.8348, 0.9163], ["O", 0.7952, 0.8982, 0.855], ["Al", 0.6876, 0.4745, 0.8951], ["Ba", 0.6269, 0.1327, 0.9194], ["O", 0.523, 0.0049, 0.6151], ["Al", 0.3984, 0.7615, 0.6871], ["Al", 0.8142, 0.3566, 0.7911], ["O", 0.371, 0.2139, 0.7893], ["Al", 0.9501, 0.5346, 0.6756], ["O", 0.2987, 0.6623, 0.718], ["O", 0.7012, 0.6034, 0.8722], ["N", 0.0071, 0.5038, 0.6155], ["Al", 0.1246, 0.3752, 0.7837], ["O", 0.81, 0.056, 0.9056], ["O", 0.5303, 0.1994, 0.7196], ["O", 0.9996, 0.9803, 0.9648], ["Al", 0.8286, 0.9401, 0.6798], ["N", 0.6678, 0.3546, 0.9637], ["O", 0.6363, 0.2108, 0.8028], ["Al", 0.5997, 0.0746, 0.8298], ["N", 0.8344, 0.1707, 0.6171], ["O", 0.3964, 0.4712, 0.7423], ["N", 0.8497, 0.4973, 0.9108], ["O", 0.1763, 0.6822, 0.9142], ["N", 0.3324, 0.6679, 0.9653], ["Al", 0.1183, 0.5586, 0.7326], ["O", 0.1621, 0.8233, 0.9661], ["Al", 0.7339, 0.8112, 0.7466], ["O", 0.0001, 0.8097, 0.9157], ["O", 0.409, 0.0267, 0.8302], ["O", 0.0437, 0.684, 0.8632], ["Al", 0.8249, 0.4871, 0.6259], ["Ba", 0.5754, 0.4727, 0.7789], ["Al", 0.7024, 0.2526, 0.7336], ["O", 0.5302, 0.3544, 0.9124], ["O", 0.8371, 0.6519, 0.6127], ["O", 0.6402, 0.8324, 0.6155], ["Al", 0.0088, 0.6622, 0.8285], ["O", 0.0087, 0.2078, 0.8653], ["Al", 0.9947, 0.3314, 0.6302], ["Al", 0.169, 0.6673, 0.9513], ["O", 0.2004, 0.0456, 0.659], ["O", 0.6452, 0.824, 0.9654], ["N", 0.5475, 0.7602, 0.7619], ["Al", 0.1839, 0.83, 0.7754], ["O", 0.3025, 0.8023, 0.6622], ["Al", 0.676, 0.0129, 0.6318], ["N", 0.9971, 0.9664, 0.6157], ["Al", 0.8887, 0.5923, 0.7419], ["O", 0.078, 0.0916, 0.8155], ["Al", 0.675, 0.0228, 0.7084], ["Al", 0.9757, 0.2673, 0.6937], ["O", 0.1817, 0.8313, 0.6114], ["Al", 0.4412, 0.1028, 0.7948], ["Al", 0.834, 0.0993, 0.7708], ["Al", 0.3945, 0.0207, 0.7246], ["Ba", 0.7425, 0.8069, 0.9146], ["O", 0.6259, 0.6655, 0.8173], ["Al", 0.1897, 0.135, 0.7844], ["O", 0.098, 0.3795, 0.7206], ["Al", 0.1733, 0.6922, 0.6319], ["O", 0.1039, 0.9436, 0.7781], ["Al", 0.5026, 0.3372, 0.949], ["O", 0.6654, 0.3464, 0.6122], ["Al", 0.5257, 0.9253, 0.7682], ["Al", 0.1925, 0.8773, 0.6714], ["Al", 0.9368, 0.7986, 0.6376], ["Al", 0.0134, 0.6691, 0.8982], ["Al", 0.3365, 0.5097, 0.9489], ["N", 0.0054, 0.5122, 0.9636], ["O", 0.1857, 0.7636, 0.8104], ["O", 0.9696, 0.5475, 0.7118], ["Al", 0.351, 0.8312, 0.8312], ["O", 0.4969, 0.5249, 0.6157], ["O", 0.289, 0.2531, 0.7049], ["N", 0.5349, 0.9039, 0.8089], ["N", 0.7819, 0.4099, 0.7566], ["Al", 0.3798, 0.6205, 0.7475], ["O", 0.3227, 0.5339, 0.9131], ["Al", 0.1542, 0.1219, 0.6286], ["N", 0.3733, 0.9629, 0.7639], ["O", 0.4657, 0.6716, 0.6675], ["Al", 0.3384, 0.6967, 0.8973], ["N", 0.9994, 0.1113, 0.6859], ["O", 0.2235, 0.9617, 0.7061], ["O", 0.4838, 0.4899, 0.9639], ["O", 0.2042, 0.5385, 0.7654], ["O", 0.0105, 0.3968, 0.6661], ["O", 0.778, 0.4523, 0.6615], ["O", 0.3237, 0.6633, 0.6147], ["O", 0.4964, 0.9862, 0.966], ["Al", 0.8277, 0.0642, 0.8692], ["Ba", 0.0145, 0.3003, 0.9222], ["Al", 0.4948, 0.8328, 0.9528], ["O", 0.1408, 0.237, 0.7623], ["Al", 0.2345, 0.3326, 0.7296], ["N", 0.6837, 0.0786, 0.7502], ["O", 0.9002, 0.4945, 0.8142], ["O", 0.0735, 0.6839, 0.7539], ["O", 0.9291, 0.2704, 0.7871], ["O", 0.8302, 0.1727, 0.9632], ["Al", 0.0161, 0.8397, 0.951], ["Al", 0.957, 0.9125, 0.8017], ["Al", 0.8388, 0.496, 0.9493], ["O", 0.1407, 0.2974, 0.6167], ["O", 0.1898, 0.3554, 0.9647], ["O", 0.4816, 0.9298, 0.707], ["O", 0.7967, 0.2173, 0.705], ["O", 0.856, 0.6729, 0.9649], ["N", 0.8182, 0.9277, 0.7812], ["N", 0.0365, 0.7125, 0.6573], ["Al", 0.6266, 0.8049, 0.7995], ["O", 0.354, 0.7485, 0.8621], ["O", 0.7934, 0.6859, 0.7448], ["Al", 0.7548, 0.7252, 0.8445], ["O", 0.7089, 0.1232, 0.8581], ["Al", 0.4853, 0.6695, 0.6316], ["Al", 0.1564, 0.0908, 0.6924], ["Al", 0.1057, 0.2383, 0.8361], ["O", 0.3279, 0.1885, 0.6136], ["O", 0.7473, 0.9031, 0.7149], ["O", 0.2056, 0.3832, 0.8154], ["O", 0.8294, 0.7987, 0.6645]]}, "definitions": "The barrier for holes is the channel's valence edge less the insulator's, and that for electrons is the insulator's conduction edge less the channel's. By our own rule, the glass's valence edge passes over one filled level for every 20 anions, which in oxides usually puts it 0.2 to 0.7 eV under the highest, and with nitrogen can put it further. Its conduction edge passes over up to as many empty levels that are spread over fewer than ten atoms.", "run_times": ["r²SCAN and HSE06 on the channel's crystal (8 atoms): 8 s on 16 vCPUs (Intel Xeon).", "melt, quench and vibrations of the glass with PET-MAD, 6 runs (123 atoms): 1,304 to 2,643 s each on 4 vCPUs (AMD EPYC, Intel Xeon).", "r²SCAN relaxation of the glass in the DFT code, 6 runs (123 atoms): 203 to 426 s each on 16 vCPUs (AMD EPYC, Intel Xeon).", "levels of the glass in the DFT code, once with HSE06 and twice with dielectric-dependent PBE0, 6 runs (123 atoms): 145 to 244 s each on 16 vCPUs (AMD EPYC).", "melt and quench of the insulator on the channel with PET-MAD, 10 runs (295 atoms): 1,036 to 1,974 s each on 16 vCPUs (AMD EPYC, Intel Xeon).", "r²SCAN relaxation of the stack in the DFT code, 10 runs (391 atoms): 202 to 353 s each on 16 vCPUs (AMD EPYC, Intel Xeon)."]}